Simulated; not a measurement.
{"formula": "Co6NiPt5", "space_group": "Immm", "property": "orbital make-up of the electronic states", "method": {"name": "r²SCAN, with Löwdin's projections of the states", "program": "our DFT code", "known_error": "In our tests on 61 crystals, our DFT code and VASP agreed within 0.05 eV on a centre and 1 point on a share nine times in ten, but another choice of orbitals often changes a share by 10 to 60% of itself, and typically moves a centre by 0.1 eV, or by 0.3 for an early metal's d and 0.7 for a metal's p."}, "notes": ["Our DFT code projects the states on free atoms' orbitals, made orthogonal by Löwdin's method, and our own script averages over energy, so counts and shares are approximate.", "A shell's centre is the mean energy of the middle 80% of its filled states, over all its element's atoms, and its marks are the means around their 10% and 90% points. Its count includes its share of the bonds, so a formally empty shell has one too.", "Energies are from the Fermi level, and states are counted down to −12 eV. A shell may have gaps between its marks, so its centre is a mean and needn't be a level. Weight in a distant band can pull a mark far out, and the centre too.", "Densities of states are of both spins, and are converged to about 5%, except beside narrow peaks and in dips. Those at the Fermi level are averaged over about 0.1 eV, so beside a steep edge they take in its tail.", "The rest of the states lies in shells that aren't named, such as most elements' outer s, or in no orbital, as between the atoms. Most metals' empty p shells aren't projected on, so their neighbours' counts and shares take in part of that weight.", "These states are calculated without spin–orbit coupling, which would split Pt 5d.", "The remaining notes are on the crystal's structure and ground state.", "r²SCAN puts the magnetic metals Cr, Fe and Co too low in energy beside many of their compounds, so one that has been made can seem unstable, most of all where that element is among its competing phases.", "r²SCAN can give a metal moments that are too large, or that the real one lacks, and can choose the wrong order."], "values": {"filled_shells": {"Co 3d": {"electrons_per_atom": 7.6, "centre_eV": -2.77, "lower_mark_eV": -5.2, "upper_mark_eV": -0.7}, "Ni 3d": {"electrons_per_atom": 8.8, "centre_eV": -2.12, "lower_mark_eV": -4.3, "upper_mark_eV": -0.9}, "Pt 5d": {"electrons_per_atom": 9.0, "centre_eV": -3.88, "lower_mark_eV": -6.2, "upper_mark_eV": -1.3}}, "states_at_the_fermi_level_per_eV_per_atom": 0.65, "mean_states_per_eV_per_atom_in_ranges_from_the_fermi_level": {"−1.5 to 0 eV": 1.23, "−0.3 to 0 eV": 0.91, "0 to 0.3 eV": 0.67, "0 to 1.5 eV": 0.92}, "shares_at_the_fermi_level_percent": {"Co 3d": 62, "Pt 5d": 17, "Ni 3d": 6, "the rest": 15}, "states_at_the_fermi_level_per_eV_per_atom_of_its_element": {"Co 3d": 0.8, "Ni 3d": 0.46, "Pt 5d": 0.27}}, "structure": {"cell": {"a": 3.714, "b": 7.465, "c": 11.208}, "sites": [["Co", "4g", 0, 0.247, 0], ["Co", "8l", 0, 0.2522, 0.3371], ["Ni", "2b", 0, 0.5, 0.5], ["Pt", "2c", 0.5, 0.5, 0], ["Pt", "4i", 0, 0, 0.1582], ["Pt", "4j", 0.5, 0, 0.3304]], "relaxed_in": "r²SCAN", "starting_structure": "a calculated one from the Alexandria database"}, "ground_state": {"method": "r²SCAN", "program": "our DFT code", "energy_above_hull_meV_per_atom": 19, "magnetic_order": "ferromagnetic"}, "notes_on_the_results": {"notes": ["Within 1.5 eV of the Fermi level the density of states, per eV and atom and averaged over about 0.1 eV, is highest (1.98) at the lower end of that range. Within 1.5 eV of the Fermi level it is lowest (0.45) at the upper end of that range."]}, "run_times": {"this_property": ["Our DFT code, r²SCAN single point with density of states (12 atoms, 11×11×11 k-mesh, 20×20×20 k-mesh for the density of states, spin-polarised): 6.3 min on 16 vCPUs (AMD EPYC)."]}}